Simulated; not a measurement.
{"formula": "YCuPH", "space_group": "P4/nmm", "property": "electric field gradients and quadrupole couplings", "method": {"name": "r²SCAN", "program": "dft", "known_error": "In our tests on 74 crystals, 83 quadrupole couplings of various elements lay typically 10% from the measured ones, and within 25% four times in five, though small ones can be far off."}, "notes": ["The gradients are for atoms at rest. Vzz is the tensor's principal value of largest size. A coupling is the size of eQVzz/h, for the isotope's tabulated quadrupole moment Q (Stone, IAEA, INDC(NDS)-0833, 2021).", "Our tests had no ²H."], "caution": "Some of these results are doubtful; see the notes after them.", "structure": {"origin_choice": 2, "cell": {"a": 3.752, "c": 7.852}, "sites": [["Y", "2c", 0.25, 0.25, 0.3271], ["Cu", "2a", 0.75, 0.25, 0], ["P", "2c", 0.25, 0.25, 0.8111], ["H", "2b", 0.75, 0.25, 0.5]], "relaxed_in": "r²SCAN", "starting_structure": "a calculated one from the Alexandria database"}, "values": {"sites": {"Y": {"Vzz_1e21_V_per_m2": 4.56, "asymmetry": 0.0}, "Cu": {"Vzz_1e21_V_per_m2": 0.29, "asymmetry": 0.0, "Vzz_axis": "along c", "isotope": "63Cu", "quadrupole_coupling_size_MHz": 1.57, "highest_NQR_line_MHz": 0.783}, "P": {"Vzz_1e21_V_per_m2": 2.24, "asymmetry": 0.0}, "H": {"Vzz_1e21_V_per_m2": -0.01}}}, "ground_state": {"method": "r²SCAN", "program": "dft", "energy_above_hull_meV_per_atom": 0, "magnetic_order": "none"}, "notes_on_the_results": {"notes": ["By Löwdin's projections, Cu's d orbitals hold 9.73 electrons, and dxy + dx²−y² − (dxz + dyz)/2 − dz² is +0.03, with z along the axis of Vzz. These counts move charge from anions to cations, so they compare only between sites with like neighbours, and to about 0.03 electron. A positive imbalance makes Vzz more positive, but uneven p orbitals, which aren't counted, often outweigh it.", "At Y, P and H, a coarser mesh of k-points may change the gradient by up to a quarter, or by 0.04 × 10²¹ V/m² where it is small.", "At H the asymmetry comes out as 0.00, and 2H's coupling and highest NQR line as 0.001 and 0.0007 MHz. Only Vzz is given as a value, and it shows only that the gradient is near zero, since in a metal so small a one may be mostly the k-mesh's noise.", "The remaining notes are on the crystal's structure and ground state.", "The ground state's bands, in r²SCAN, touch or overlap only slightly, and that functional can close a real gap."]}, "run_times": {"this_property": ["r²SCAN single point with electric field gradients (8 atoms, 3,388 k-points): 8 s on 16 vCPUs (AMD EPYC).", "r²SCAN single point with electric field gradients (8 atoms, 1,690 k-points): 35 s on 4 vCPUs (Intel Xeon).", "r²SCAN single point (8 atoms, 784 k-points): 22 s on 4 vCPUs (Intel Xeon).", "Together these used 5.9 vCPU-minutes."]}}